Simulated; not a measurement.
{"formula": "Sc3Co8Ga", "space_group": "R3m", "property": "magnetic ground state among collinear orders", "method": {"name": "r²SCAN", "program": "dft", "known_error": "On metals of V to Ni other than oxides and halides in our tests, it told rightly whether a magnet has a net moment or is an antiferromagnet in 82 of 96, made strong magnets' net moments 14% too large on average, and gave moments to 13 of 22 that have no magnetic order. Its competing phases and elements may have used any of our builds. Put on one zero, their energies agreed within 0.13 meV per atom in nine of ten, but about one magnetic run in fifty ended in another state."}, "notes": ["The moments are spins alone, and a site's is that within a sphere whose radius is about 0.4 of its atom's shortest bond.", "A label such as Sc1 counts that element's sites, in the structure's order.", "Moments that are too large can reverse the polarisation's sign, as they do in iron.", "r²SCAN puts the magnetic metals Cr, Fe and Co too low in energy beside many of their compounds, so one that has been made can seem unstable, most of all where that element is among its competing phases.", "In our tests r²SCAN made most magnetic metals' net moments too large, a few by over half. A weak moment can be several times too large, and even a large one may not be real."], "caution": "Some of these results are doubtful; see the notes after them.", "structure": {"cell": {"a": 4.853, "c": 23.635}, "sites": [["Sc", "3a", 0, 0, 0], ["Sc", "3a", 0, 0, 0.1281], ["Sc", "3a", 0, 0, 0.5081], ["Co", "3a", 0, 0, 0.3145], ["Co", "3a", 0, 0, 0.8155], ["Co", "9b", 0.1642, 0.8358, 0.8998], ["Co", "9b", 0.1671, 0.8329, 0.3976], ["Ga", "3a", 0, 0, 0.6307]], "relaxed_in": "r²SCAN", "starting_structure": "a calculated one from the Alexandria database"}, "values": {"magnetic_order": "ferromagnetic", "kind_of_order_is_decided_in_this_method": true, "net_moment_μB_per_formula_unit": 10.91, "magnetisation_T": 0.79, "site_moments_μB": {"Sc1": -0.34, "Sc2": -0.42, "Sc3": -0.34, "Co1": 1.78, "Co2": 1.67, "Co3": 1.71, "Co4": 1.7}, "spin_polarisation_at_fermi_level_percent": -53, "list_of_orders": [{"order": "parallel spins", "energy_meV_per_magnetic_atom": 0}, {"order": "spins opposed in all of the Co1–Co3 pairs at 2.39 Å, none of the Co1–Co4 pairs at 2.42 Å, none of the Co2–Co3 pairs at 2.42 Å and none of the Co2–Co4 pairs at 2.44 Å", "energy_meV_per_magnetic_atom": 32}, {"order": "spins opposed in none of the Co1–Co3 pairs at 2.39 Å, all of the Co1–Co4 pairs at 2.42 Å, none of the Co2–Co3 pairs at 2.42 Å and none of the Co2–Co4 pairs at 2.44 Å", "energy_meV_per_magnetic_atom": 43}]}, "ground_state": {"method": "r²SCAN", "program": "dft", "energy_above_hull_meV_per_atom": 29}, "notes_on_the_results": {"notes": ["By their coarse meshes of k-points, the list's energies can be several meV off.", "The polarisation is averaged over about 0.1 eV, and is negative since it favours the minority spin.", "In a separate calculation of its elastic constants at 0 K, a strain lowered the structure's energy, so it came out mechanically unstable. These values are for it undistorted.", "The opposed moments on Sc are too small to count in the order's name, and over 0.5 μB they would make it ferrimagnetic.", "This is the lowest state found from 20 collinear starts. The list's distances and energies, per Co, are from rougher runs with fewer k-points, on the structure relaxed from parallel spins. With the two compared states relaxed and with the full k-points, the best other state of short period (spins opposed in all of the Co1–Co3 pairs at 2.39 Å, none of Co1–Co4 at 2.42 Å, all of Co2–Co3 at 2.42 Å and none of Co2–Co4 at 2.44 Å) lies 59 meV per Co higher. An order that turns over less often, as with two layers up and two down, or unevenly, as with one spin in four, lies closer to parallel spins, at +23 meV per Co with the full k-points, but isn't counted as the best other state. At least one more order whose period is longer than the shortest in its direction lies closer too, and isn't counted either. The list leaves out further states, from +46 up.", "The best other state, which lay at +79 meV per Co in the rougher runs, has relaxed into a structure that differs from the ground state's by a strain of up to 2.3% and shifts of up to 0.11 Å. A start with parallel spins that is relaxed from there reaches no clearly lower form."]}}